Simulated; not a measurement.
{"formula": "Zn4TeSe3", "space_group": "R3m", "property": "point defect", "of": {"defect": "Te vacancy"}, "method": {"name": "HSE06 supercell at one k-point, with the atoms held where r²SCAN+rVV10 left them after a search in PBEsol, and corrected for its size", "program": "VASP 6.6.1, with our DFT code for the band gap and the permittivities, and pydefect 0.10.1 for the correction", "known_error": "Seven anion vacancies' levels were 0.5 eV from measured ones on average."}, "notes": ["Charges from +2 to −4 were calculated, in a supercell of 56 atoms whose images lie 10.8 Å apart. There, at one mean-value k-point, away from Γ, VASP relaxed 22 defect structures with PBEsol, and then, with r²SCAN+rVV10, the best at each charge that the defect held. A relaxation stops, often at its first step in the second functional, once it is predicted to gain under 4 meV more in the first or 8 meV in the second, and that gain is counted. One that runs out of steps may have up to 50 meV left. The size correction (after Kumagai and Oba) uses a static permittivity of 9.6 to 9.8 by axis.", "The remaining notes are on the crystal's structure and ground state.", "Without spin–orbit coupling, a narrow gap in r²SCAN+rVV10 of a compound of Sb, Te, Hg or Tl can be too wide as well as too narrow.", "With spin–orbit coupling a gap in r²SCAN+rVV10 is usually too narrow, so it needn't be nearer the real one than the gap without."], "caution": "Some of these results are doubtful; see the notes after them.", "values": {"host_band_gap_eV": 1.52, "stable_charges": [2, 0], "transition_levels": [{"charges": "+2/0", "above_valence_band_eV": 0.22, "below_conduction_band_eV": 1.3}]}, "structure": {"cell": {"a": 4.07, "c": 39.843}, "sites": [["Zn", "3a", 0, 0, 0], ["Zn", "3a", 0, 0, 0.2418], ["Zn", "3a", 0, 0, 0.4943], ["Zn", "3a", 0, 0, 0.7469], ["Te", "3a", 0, 0, 0.3077], ["Se", "3a", 0, 0, 0.061], ["Se", "3a", 0, 0, 0.5557], ["Se", "3a", 0, 0, 0.8083]], "relaxed_in": "r²SCAN+rVV10", "starting_structure": "a calculated one from the Alexandria database"}, "ground_state": {"method": "r²SCAN+rVV10", "program": "our DFT code", "energy_above_hull_meV_per_atom": 23, "magnetic_order": "none"}, "notes_on_the_results": {"notes": ["VASP then ran HSE06 on five of the defect's structures and on the perfect cell, with the atoms held. Those are the states that were stable in r²SCAN or might become so, and the hybrid hasn't tested any other charge. The valence-band top is the perfect cell's highest level, moved by r²SCAN's step from its k-point to the true top, and the gap of 1.5 eV is HSE06's by our DFT code. These values leave out spin–orbit coupling, which narrows the ground state's gap by 0.27 eV.", "As the Fermi level rises through the gap, the defect's charge goes from +2 to 0. (+2/0) lies 0.22 eV above the valence-band top and 1.30 eV below the conduction-band bottom. It takes more than one electron at once (negative U), and there the charge +1 lies 0.55 eV higher. No negative state was found to be stable in the gap (though the crossing (0/−2) lies only 0.01 eV inside the conduction band).", "Counting from the valence-band top, the study from r²SCAN+rVV10's energies, in the same gap, has (+2/0) at 0.10 eV; (0/−2) at 1.31 eV.", "At a charge of +2, its 4 nearest Zn (at first 2.56 to 2.63 Å away) move about 0.45 Å outwards. At a charge of 0, its 4 nearest Zn (at first 2.56 to 2.63 Å away) move by up to 0.5 Å outwards and 0.7 Å inwards.", "That near the valence-band top, and at so high a charge, (+2/0) may not lie in the gap at all, given the error of the correction for the cell's size."]}, "run_times": {"this_property": ["Our DFT code, r²SCAN single point, 2 runs (8 atoms): 8 s (64 k-points) and 9 s (256 k-points) on 4 vCPUs.", "Our DFT code, r²SCAN single point with band energies, 3 runs (8 atoms): from 7 s (64 k-points, bands at 3 k-points) to 22 s (64 k-points, bands at 48 k-points) on 4 vCPUs, summing to 36 s.", "Our DFT code, HSE06 single point (8 atoms, 100 k-points): 50 s on 16 vCPUs (AMD EPYC).", "Our DFT code, r²SCAN DFPT Γ-point phonons, permittivity and Born charges with their ground state (8 atoms, 128 k-points, 432-point k-mesh for the density and further k-points of its own for the field's response): 63 s on 16 vCPUs (AMD EPYC).", "pydefect, finite-size charge corrections, 28 runs: 2 to 3 s each on 4 vCPUs (AMD EPYC), summing to 67 s.", "Its runs, timed or not, include those on the perfect crystal, and the semilocal search for the defect's structures."]}}